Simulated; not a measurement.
{"formula": "ZrGeTe3Se", "space_group": "Cmc2_1", "property": "one free layer's structure and bands, and the energy to peel it off the crystal", "method": {"name": "r²SCAN+rVV10, with HSE06 for the gap that is marked so", "program": "dft", "known_error": "In our tests its exfoliation energies lay within the wide scatter of measurements for three crystals and 35% under the one measurement for a fourth, the gaps of 11 monolayers were on average a fifth narrower than tunnelling spectra give on a substrate (which itself narrows them), and the ionisation energies of three dichalcogenides were within 0.15 eV of the usual values on a substrate, so that with the narrow gaps their affinities came out 0.4 to 0.6 eV too large, while wide-gap BN's ionisation energy was 1.5 eV too small. Those tests were all without HSE06."}, "notes": ["X lies along the layer's a, and Y along its b.", "The layer's other figures leave out spin–orbit coupling.", "The shortest contact between the crystal's layers is Te–Te.", "The layer was relaxed with about 14 Å of vacuum between its images, keeping its symmetry, and wasn't tested for distortions or unstable vibrations. Its cell is converged to about 0.3% by its stress, with any steps made between relaxations in fixed cells.", "The space group and the ground state are the bulk crystal's, as are the sizes of the errors in the later notes, though their warnings about the method hold for the layer too.", "The remaining notes are on the crystal's structure and ground state.", "Without spin–orbit coupling, a narrow gap in r²SCAN+rVV10 of a compound of Sb, Te, Hg or Tl can be too wide as well as too narrow."], "caution": "Some of these results are doubtful; see the notes after them.", "structure": {"free_layer": {"layer_group_in_its_standard_setting": "pm2_1n", "cell": {"a": 3.941, "b": 10.341, "gamma": 90.0}, "columns": ["element", "x", "y", "height_Å"], "atoms": [["Zr", 0.5, 0.5124, -1.612], ["Zr", 0.0, 0.0124, 1.612], ["Ge", 0.0, 0.1992, -0.479], ["Ge", 0.5, 0.6992, 0.479], ["Te", 0.0, 0.4938, -3.818], ["Te", 0.0, 0.7178, -2.385], ["Te", 0.5, 0.2201, -2.265], ["Te", 0.0, 0.7201, 2.265], ["Te", 0.5, 0.2178, 2.385], ["Te", 0.5, 0.9938, 3.818], ["Se", 0.5, 0.9304, -0.121], ["Se", 0.0, 0.4304, 0.121]], "relaxed_in": "r²SCAN+rVV10"}, "bulk_crystal": {"cell": {"a": 3.949, "b": 16.82, "c": 10.538}, "sites": [["Zr", "4a", 0, 0.1559, 0], ["Ge", "4a", 0, 0.275, 0.1925], ["Te", "4a", 0, 0.1196, 0.7156], ["Te", "4a", 0, 0.3918, 0.7002], ["Te", "4a", 0, 0.4756, 0.4779], ["Se", "4a", 0, 0.2392, 0.4211]], "relaxed_in": "r²SCAN+rVV10", "starting_structure": "a calculated one from the Open Quantum Materials Database"}}, "values": {"exfoliation_energy_meV_per_Å2": 19.9, "exfoliation_energy_meV_per_atom": 69, "layer_band_gap_eV": 1.15, "layer_gap_is_direct": null, "layer_least_direct_gap_eV": 1.2, "layer_least_direct_gap_at": "Γ", "layer_band_gap_hse06_eV": 1.54, "layer_band_gap_with_spin_orbit_eV": 1.06, "layer_ionisation_energy_eV": 5.07, "layer_electron_affinity_eV": 3.91, "layer_magnetic_order": "none", "layer_thickness_between_outermost_nuclei_Å": 7.64, "layer_strain_when_freed_percent": {"least": -1.9, "greatest": -0.2}, "layer_spacing_in_the_crystal_Å": 8.41, "shortest_contact_between_layers_Å": 3.68}, "ground_state": {"method": "r²SCAN+rVV10", "program": "dft", "energy_above_hull_meV_per_atom": 6, "magnetic_order": "none"}, "notes_on_the_results": {"notes": ["The layer's gap comes out indirect, with its valence top at Γ and its conduction bottom at Y, but by under 0.1 eV, too little for the method to settle.", "In HSE06, by the DFT code, at the same positions and without spin–orbit coupling, the layer's gap is 1.54 eV, direct or nearly so. The crystal's gap in HSE06 is 0.93 eV.", "In the DFT code's r²SCAN+rVV10, the layer's gap is 1.06 eV with spin–orbit coupling and 1.15 eV without."]}, "run_times": {"this_property": ["r²SCAN+rVV10 single point, 8 runs (12 atoms): from 23 s (10 k-points, cell with vacuum) to 50 s (120 k-points) on 4 vCPUs (AMD EPYC), summing to 5.3 min.", "r²SCAN+rVV10 single point, 2 runs (12 atoms, 120 k-points): 19 s each on 16 vCPUs (AMD EPYC).", "r²SCAN+rVV10 relaxation in a fixed cell, 4 runs (12 atoms, 24 k-points, cell with vacuum): from 22 s (6 steps) to 39 s (7 steps) on 16 vCPUs (AMD EPYC), summing to 1.8 min.", "r²SCAN+rVV10 single point with band energies, 4 runs (12 atoms, cell with vacuum): from 18 s (12 k-points, bands at 16 k-points) to 37 s (18 k-points, bands at 41 k-points) on 16 vCPUs (AMD EPYC), summing to 2.0 min.", "HSE06 single point with band energies (12 atoms, 10 k-points, bands at 3 k-points, cell with vacuum): 46 s on 32 vCPUs (AMD EPYC).", "HSE06 single point with band energies (12 atoms, 81 k-points, bands at 4 k-points): 1.9 min on 16 vCPUs (AMD EPYC).", "r²SCAN+rVV10+SOC single point with band energies (12 atoms, 10 k-points, bands at 11 k-points, cell with vacuum): 52 s on 16 vCPUs (AMD EPYC).", "Together these used 2.7 vCPU-hours."]}}